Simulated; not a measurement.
{"reaction": "Cu(OEt) → Cu(OH) + C2H4", "what": "Loss of an alkene from OEt in ethoxocopper, in the gas", "ligands": {"OEt": "ethoxo", "OH": "hydroxo"}, "about": "Each species is calculated as one uncharged molecule in vacuum, in its lowest form found, whatever its form in a real solid, liquid or vapour. Molecules are chosen to fill series, and some have never been made.", "series": ["Loss of an alkene from OEt in M(OEt), in the gas", "Loss of an alkene from X in CuX, in the gas"], "method": {"program": "The DFT code, in Gaussian basis sets, with all electrons and scalar relativity (X2C).", "structures": "Shapes, conformers and spins were searched with the learned potential OrbMol-v2. The lowest few of each spin were then relaxed in PBE0-D3(BJ), which also gave the harmonic vibrations. That used x2c-TZVPPall on C and H, and the energies' basis on other atoms.", "energies": "Single points on those structures, each with a search for lower electronic states, in x2c-TZVPPall (quadruple zeta from K on) with added diffuse functions, and with no counterpoise correction. Open shells are unrestricted, and so is a singlet where that lowers it. Each species has the spin that is lowest in ωB97M-V, which is the main method. ωB97M(2) is a double hybrid. Its second-order term can fail badly for a partly filled d shell, above all in the first row.", "CCSD(T)": "On restricted Hartree–Fock orbitals, in x2c-TZVPPall, plus MP2's change on going to x2c-QZVPPall with added diffuse functions. Hf to Hg instead have cc-pwCVTZ-PP and cc-pwCVQZ-PP, with core potentials. The valence is correlated, with any shells just under it, and the rest is frozen. It isn't extrapolated to a complete basis.", "thermal_terms": "An ideal gas at 1 bar, of rigid rotors with PBE0-D3(BJ)'s unscaled harmonic vibrations. The entropy of modes under about 100 cm⁻¹ is damped by Grimme's formula. Only one conformer counts, so entropies and free energies of floppy molecules are rough. All the methods share these terms, and the spin–orbit shift.", "charges_and_bond_orders": "Intrinsic charges and spin populations come from the DFT code's own form of intrinsic atomic orbitals, and bond orders are Wiberg–Mayer indices in similar orbitals.", "spin_orbit_coupling": "Only degenerate radicals' first-order lowering is counted, from their PBE0 orbitals, or for a free atom from the DFT code's built-in PBE atom."}, "check_against_measurements": "This kind of step is unchecked, as the check had no such case. On 16 measured enthalpies of reductive elimination (of H2, CH4, SiH4 or a halogen, mostly from groups 13 and 14), ωB97M-V is off by a mean of 11 kJ/mol (3.7%), and passes the marks that were set beforehand.", "check_of_the_search": "Of 139 random reactions that were searched again, with 2.5 times the effort and other random starts, 0 of 263 species and 2 of 32 saddles came out over 4 kJ/mol lower. The largest fall in a barrier was 41 kJ/mol (13%). The reaction enthalpies moved by a mean of 0.1 kJ/mol (0.04%). That leaves out 1 whose repeat hadn't ended.", "doubts": ["Some of these results are doubtful; see the notes after them."], "products_less_reactants": {"enthalpy_at_298_K_kJ_per_mol": {"ωB97M-V": 49.2, "PBE0-D3(BJ)": 65.3, "r²SCAN-D4": 62.1, "ωB97M(2)": 51.7, "CCSD(T)": 50.8}, "agreement": "The 5 values agree on its sign. They span 16 kJ/mol, or 33% of ωB97M-V's.", "its_parts_kJ_per_mol": {"ωB97M-V electronic energy": 60.2, "spin–orbit shift": 0.0, "PBE0-D3(BJ) zero-point energy": -15.4, "heating to 298 K": 4.4}, "PBE0-D3(BJ)_entropy_at_298_K_J_per_mol_K": 144, "ωB97M-V_Gibbs_energy_at_1_bar_kJ_per_mol": {"298 K": 6, "500 K": -24, "700 K": -54}, "D3(BJ)_dispersion's_part_of_PBE0's_value_kJ_per_mol": 6.4}, "barrier": {"path": "One step, in the reactant's spin, in which a hydrogen moves from the alkyl group's second carbon to the ligand's donor atom, whose bond to that group breaks. No other mechanism was searched, and one may be faster.", "search": "It's the lowest found in 16 tries with the learned potential OrbMol-v2, refined in PBE0-D3(BJ). It was followed downhill to both sides in PBE0-D3(BJ) too.", "check_against_measurements": "This kind of step is unchecked, as the check had no such case. A check on 9 measured activation energies (of β-hydride elimination from alkyls of B, Al and Ga, and of the decay of SiH4, Si2H6 and GeH4) missed its marks, as only 5 gave a saddle in PBE0. With ωB97M-V added for such saddles, 9 of the same cases give one, and ωB97M-V is off by a mean of 10 kJ/mol (6.3%), and most on Si2H6, whose saddle lies under its products. Its changes between like molecules are 83% off, and too few are clear for a verdict.", "from_the_separate_reactants_to_the_saddle_without_tunnelling": {"enthalpy_at_298_K_kJ_per_mol": {"ωB97M-V": 227.7, "PBE0-D3(BJ)": 203.2, "r²SCAN-D4": 193.1, "ωB97M(2)": 228.2, "CCSD(T)": 219.2}, "agreement": "The 5 values agree on its sign. They span 35 kJ/mol, or 15% of ωB97M-V's.", "its_parts_kJ_per_mol": {"ωB97M-V electronic energy": 244.9, "spin–orbit shift": 0.0, "PBE0-D3(BJ) zero-point energy": -17.3, "heating to 298 K": 0.1}, "PBE0-D3(BJ)_entropy_at_298_K_J_per_mol_K": -6, "ωB97M-V_Gibbs_energy_at_1_bar_kJ_per_mol": {"298 K": 230, "500 K": 231, "700 K": 231}, "D3(BJ)_dispersion's_part_of_PBE0's_value_kJ_per_mol": 0.2}, "saddle_in_PBE0-D3(BJ)": {"imaginary_wavenumber_cm⁻¹": 1257, "breaking": [{"bond": "C–H", "length_Å": 1.601, "order": 0.31}, {"bond": "O–C", "length_Å": 1.519, "order": 0.8}], "forming": [{"bond": "O–H", "length_Å": 1.114, "order": 0.51}], "moving_hydrogen's_intrinsic_charge_e": 0.33, "centre's_intrinsic_charge_e": 0.43, "atoms_Å": "Cu 0.000 0.000 0.000; C 1.242 3.169 -2.177; C 1.455 1.735 -2.013; O 0.450 1.535 -0.892; H 0.284 2.629 -1.014; H 1.998 3.849 -1.803; H 0.685 3.512 -3.041; H 2.429 1.427 -1.632; H 1.146 1.098 -2.842"}}, "rates": {"method": "Transition-state theory for this one path, with no tunnelling or recrossing. It's capped where the step or its reverse would outrun the collisions of hard spheres 5 Å across. It's the forward rate alone, in the high-pressure limit, so a small molecule at a reactor's pressure can be far slower, and a surface far faster. The rates aren't checked against measurements, and an error of 10 kJ/mol changes one 8-fold at 300 °C. The methods share their entropies, whose error can be tenfold too, and isn't in the spread.", "200 °C": {"log10_of_the_rate_per_s": {"ωB97M-V": -12.5, "PBE0-D3(BJ)": -9.7, "r²SCAN-D4": -8.6, "ωB97M(2)": -12.5, "CCSD(T)": -11.5}, "spread_across_methods_in_powers_of_ten": 3.9, "in_ωB97M-V": {"set_by": "the saddle", "ΔH_kJ_per_mol": 228, "log10_of_the_prefactor_of_exp(−ΔH/RT)_per_s": 12.7}}, "300 °C": {"log10_of_the_rate_per_s": {"ωB97M-V": -8.0, "PBE0-D3(BJ)": -5.7, "r²SCAN-D4": -4.8, "ωB97M(2)": -8.0, "CCSD(T)": -7.2}, "spread_across_methods_in_powers_of_ten": 3.2, "in_ωB97M-V": {"set_by": "the saddle", "ΔH_kJ_per_mol": 228, "log10_of_the_prefactor_of_exp(−ΔH/RT)_per_s": 12.9}}, "400 °C": {"log10_of_the_rate_per_s": {"ωB97M-V": -4.8, "PBE0-D3(BJ)": -2.9, "r²SCAN-D4": -2.1, "ωB97M(2)": -4.8, "CCSD(T)": -4.1}, "spread_across_methods_in_powers_of_ten": 2.7, "in_ωB97M-V": {"set_by": "the saddle", "ΔH_kJ_per_mol": 229, "log10_of_the_prefactor_of_exp(−ΔH/RT)_per_s": 12.9}}}, "species": [{"species": "Cu(OEt)", "name": "ethoxocopper", "formula": "C2H5CuO", "spin": "singlet", "spins_tried": ["singlet", "triplet"], "starts_relaxed": {"by the learned potential": 30, "by DFT, until clearly higher": 3}, "in_PBE0-D3(BJ)": {"bonds_to_the_centre": [{"ligand": "OEt", "count": 1, "distances_Å": {"Cu–O": 1.771}, "bond_order": 0.68, "relaxed_force_constant_N_per_m": 284, "ligand's_intrinsic_charge_e": -0.59}], "centre's_charge_e": {"intrinsic": 0.59, "Bader": 0.56}, "dipole_moment_D": 3.31, "highest_filled_level_eV": -6.33, "orbital_gap_eV": 3.77, "zero_point_energy_kJ_per_mol": 181.3, "entropy_at_298_K_J_per_mol_K": 320, "strongest_harmonic_infrared_bands_[cm⁻¹,km/mol]": [[1146, 83], [1164, 33], [1390, 36], [2959, 104], [3089, 54]], "atoms_Å": "Cu 0.000 0.000 0.000; C -0.173 1.225 -2.910; C 0.048 -0.265 -2.740; O -0.422 -0.780 -1.533; H -1.229 1.471 -2.786; H 0.397 1.781 -2.156; H 0.151 1.567 -3.897; H 1.116 -0.491 -2.887; H -0.492 -0.794 -3.539"}}, {"species": "Cu(OH)", "name": "hydroxocopper", "formula": "HCuO", "spin": "singlet", "spins_tried": ["singlet", "triplet"], "starts_relaxed": {"by the learned potential": 14, "by DFT, until clearly higher": 6}, "in_PBE0-D3(BJ)": {"bonds_to_the_centre": [{"ligand": "OH", "count": 1, "distances_Å": {"Cu–O": 1.763}, "bond_order": 0.73, "relaxed_force_constant_N_per_m": 310, "ligand's_intrinsic_charge_e": -0.61}], "centre's_charge_e": {"intrinsic": 0.61, "Bader": 0.56}, "dipole_moment_D": 3.79, "highest_filled_level_eV": -6.85, "orbital_gap_eV": 4.24, "zero_point_energy_kJ_per_mol": 31.8, "entropy_at_298_K_J_per_mol_K": 245, "strongest_harmonic_infrared_bands_[cm⁻¹,km/mol]": [[634, 40], [802, 72], [3876, 42]], "atoms_Å": "Cu 0.000 0.000 0.000; O -0.950 0.888 -1.190; H -0.386 1.514 -1.651"}}, {"species": "C2H4", "name": "ethylene", "formula": "C2H4", "smiles": "C=C", "spin": "singlet"}], "notes_on_the_results": {"doubts": ["CCSD(T) is unsure for Cu(OH), whose T1 diagnostic is 0.041."]}, "run_times": ["search over shapes, conformers and spins, with the learned potential OrbMol-v2, 3 runs (3 to 9 atoms): 14 to 32 s each on 4 vCPUs (AMD EPYC).", "PBE0-D3(BJ) relaxations and vibrations, in the DFT code, 3 runs (3 to 9 atoms): 10 to 238 s each on 4 vCPUs (AMD EPYC).", "single points in four functionals, with PBE0's charges and bond orders, in the DFT code, 4 runs (3 to 9 atoms): 17 to 238 s each on 4 vCPUs (AMD EPYC).", "CCSD(T) in a triple-zeta basis, and MP2 in a quadruple-zeta one, in the DFT code, 2 runs (9 atoms): 66 to 69 s each on 8 vCPUs (AMD EPYC).", "CCSD(T) in a triple-zeta basis, and MP2 in a quadruple-zeta one, in the DFT code, 2 runs (3 to 6 atoms): 5 to 12 s each on 4 vCPUs (AMD EPYC).", "search for the saddle point, with the learned potential OrbMol-v2 (9 atoms): 92 s on 4 vCPUs (AMD EPYC).", "PBE0-D3(BJ) saddle search and vibrations, in the DFT code (9 atoms): 243 s on 4 vCPUs (AMD EPYC)."]}